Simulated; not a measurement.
{"material": "amorphous C₅₁H₄₉ at 2.213 g/cm³", "nominal_atomic_percent": {"C": 51.0, "H": 49.0}, "how_its_cells_were_made": "Learned potentials (NEPs) cooled 6 melts of about 151 atoms (starting temperature 4000 K) at 8.8 K/ps, at the stated density. Of several coolings of each, the amorphous one of lowest energy was annealed by the learned potential PET-MAD. The amorphous ones were 6 from NEP89. VASP, in r²SCAN+rVV10 without spin, then relaxed each glass's atoms at 0 K. Springs hindered gas molecules from forming while it was hot. The density is an input. So fast a quench leaves far more dangling bonds than a real film has, and the composition may really crystallise or unmix.", "cell": "Number 5 of 6. One cell's values scatter about the glass's.", "atoms_in_the_cell": {"C": 77, "H": 74}, "structure": {"method": "A learned potential's quench, last relaxed in r²SCAN+rVV10 by our DFT code.", "cubic_cell_side_angstrom": 9.085, "positions_angstrom": {"C": [[3.37, 5.21, 0.92], [4.79, 1.31, 4.35], [5.6, 1.22, 3.08], [0.55, 4.62, 0.53], [3.41, 6.3, 3.26], [1.97, 0.59, 2.29], [6.78, 6.97, 9.08], [4.57, 0.87, 2.02], [1.39, 7.5, 8.41], [7.69, 8.3, 6.0], [1.77, 2.84, 8.39], [6.28, 2.49, 2.65], [0.18, 8.02, 7.88], [6.51, 1.57, 8.49], [6.65, 0.11, 3.06], [2.7, 5.71, 5.6], [8.08, 5.12, 4.63], [7.3, 3.79, 7.31], [1.45, 0.12, 1.06], [2.85, 7.42, 3.94], [6.14, 7.4, 7.77], [4.12, 1.15, 8.36], [8.2, 5.9, 1.99], [3.51, 0.53, 4.16], [5.17, 2.81, 6.92], [1.11, 5.16, 7.27], [2.22, 3.31, 5.98], [5.32, 0.95, 8.9], [1.3, 1.13, 3.34], [8.91, 7.76, 6.61], [3.65, 3.75, 0.82], [6.72, 8.63, 7.09], [6.78, 9.06, 1.52], [2.64, 5.6, 2.18], [5.73, 6.24, 0.89], [8.55, 7.28, 1.6], [2.0, 8.11, 0.41], [1.43, 7.52, 3.9], [2.88, 3.44, 3.56], [3.68, 8.25, 4.81], [1.94, 4.37, 2.73], [2.21, 1.26, 4.55], [8.2, 4.98, 0.78], [3.92, 2.02, 7.21], [7.61, 8.04, 0.73], [1.19, 1.43, 8.18], [6.17, 6.12, 6.91], [0.39, 0.79, 0.26], [2.78, 3.0, 7.31], [7.87, 3.9, 3.77], [5.94, 7.94, 3.53], [1.27, 3.69, 1.53], [2.65, 6.76, 6.43], [6.45, 3.47, 3.75], [4.42, 6.04, 0.24], [1.72, 4.68, 5.97], [5.11, 7.79, 4.78], [3.37, 0.24, 2.66], [1.97, 6.37, 7.67], [7.54, 5.72, 8.75], [3.47, 5.5, 4.48], [8.44, 8.89, 8.78], [2.39, 2.7, 4.79], [5.37, 0.08, 1.0], [0.75, 4.02, 8.23], [2.35, 2.99, 0.71], [7.07, 5.19, 7.64], [8.65, 3.28, 7.68], [5.43, 4.54, 3.56], [8.94, 1.53, 3.34], [3.16, 8.11, 6.23], [7.46, 0.57, 7.93], [8.8, 2.8, 4.18], [4.1, 4.24, 4.19], [7.93, 0.51, 5.26], [7.99, 0.38, 3.79], [6.24, 2.93, 7.99]], "H": [[8.14, 4.1, 2.75], [3.46, 8.26, 2.44], [8.93, 5.71, 4.35], [5.75, 5.45, 4.04], [6.09, 5.24, 1.1], [1.74, 0.83, 5.43], [1.01, 8.18, 4.64], [5.89, 3.51, 8.85], [4.31, 3.77, 5.13], [1.85, 6.29, 1.9], [5.75, 2.96, 1.82], [0.68, 3.24, 4.18], [0.14, 5.59, 7.03], [0.97, 4.72, 5.2], [2.01, 0.76, 7.98], [2.87, 7.67, 0.85], [2.52, 2.01, 1.1], [2.3, 8.76, 6.4], [5.18, 5.71, 6.73], [8.54, 8.56, 3.66], [5.34, 4.77, 2.51], [5.34, 0.93, 5.2], [5.65, 6.72, 1.84], [6.57, 6.29, 5.93], [8.96, 1.58, 0.79], [1.03, 5.58, 0.52], [7.32, 7.58, 5.28], [5.89, 0.12, 6.7], [8.71, 1.74, 2.32], [6.27, 2.99, 4.71], [7.21, 1.27, 5.55], [0.65, 1.38, 7.25], [8.46, 2.52, 8.42], [5.57, 8.22, 5.63], [7.28, 5.83, 2.55], [1.03, 6.52, 4.0], [4.92, 3.82, 6.6], [0.39, 7.18, 1.09], [9.0, 5.6, 2.63], [8.06, 1.13, 7.24], [5.11, 7.66, 7.95], [7.22, 0.92, 1.23], [9.04, 2.8, 6.8], [6.65, 7.13, 3.48], [0.57, 2.96, 1.87], [0.45, 7.13, 6.01], [4.54, 2.31, 4.58], [3.22, 2.65, 2.91], [1.18, 4.73, 3.41], [5.71, 2.35, 6.11], [4.89, 8.22, 0.82], [4.6, 5.51, 8.4], [3.25, 3.98, 7.53], [5.05, 6.73, 5.0], [7.64, 4.06, 0.96], [4.43, 6.46, 2.95], [8.73, 7.85, 2.48], [2.82, 6.03, 8.21], [3.7, 1.39, 6.35], [8.2, 4.91, 5.67], [3.89, 8.42, 6.98], [4.27, 3.56, 9.05], [2.56, 5.26, 0.22], [7.23, 2.28, 2.2], [7.26, 5.81, 4.53], [1.17, 7.84, 2.9], [8.64, 2.58, 5.22], [8.89, 0.88, 5.59], [3.32, 0.6, 8.81], [4.01, 6.99, 9.03], [4.25, 1.78, 1.56], [7.17, 3.63, 6.25], [4.22, 3.42, 1.67], [5.25, 7.8, 2.73]]}}, "density": {"method": "It's an input.", "g_per_cm3": 2.21}, "pressure": {"method": "The static pressure at that density, in r²SCAN+rVV10 by our DFT code.", "known_error": "It was within 1.5 GPa of VASP's in 19 films. It depends on the quench, and isn't a prediction of a deposited film's stress.", "caution": "Some of these results are doubtful; see the notes after them.", "gpa": 25.9, "notes_on_the_results": {"caution": ["At this density the quenched network is strongly compressed, so the values below aren't those of a film that is free of stress."]}}, "thermal_conductivity": {"method": "Calculated by the harmonic theory of Allen and Feldman, in r²SCAN+rVV10 without spin, by our plane-wave PAW DFT code. That relaxed the cell's atoms again at its volume, to 0.003 eV/Å, and found its force constants by perturbation theory, at 500 eV and the k-point (¼, ¼, ¼). They were interpolated to 4×4×4 wavevectors. The long-ranged forces of the Born charges are left out in this cell, where the filled and empty levels at that k-point, which may be a defect's, lie within 0.5 eV, and the levels there are smeared by 0.05 eV. A mode's diffusivity sums its couplings to the others by the heat flux, and we gave that sum's delta function a Gaussian's standard deviation of 2.6 meV, which is four spacings of the lower half of the modes. The modes have Bose–Einstein statistics, and the structure is frozen at every temperature. Anharmonicity, the long free paths of sound waves, any electrons' heat and a film's interfaces are left out.", "known_error": "It failed its check, and can read far too low. For 17 films of silicon nitride, silicon and carbon at room temperature, it gave a median 0.7 of the measured value, and 0.4 to 1.0 for eight in ten. It told them apart no better than one constant does. Hydrogenated silicon came out at a third of the measured value, and a bulk diamond-like carbon at under a tenth. Three carbon films read 0.8 to 1.5 at room temperature, and 0.4 to 0.9 at 100 K.", "cautions": ["Some of these results are doubtful; see the notes after them."], "at_300_k_w_per_m_k": 1.26, "along_x_y_and_z_at_300_k_w_per_m_k": [1.33, 1.22, 1.24], "by_temperature_w_per_m_k": {"100 K": 0.393, "150 K": 0.664, "200 K": 0.898, "250 K": 1.1, "300 K": 1.26, "400 K": 1.53, "500 K": 1.72, "600 K": 1.86}, "notes_on_the_results": {"cautions": ["In this cell, halving or doubling the Gaussian changes the value at 100 K by 23%."]}}, "run_times": ["r²SCAN+rVV10 relaxation, perturbation theory and Allen–Feldman sums in our DFT code (151 atoms): 555 s on 16 vCPUs (AMD EPYC)."]}